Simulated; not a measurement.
{"property": "core-level binding energies and their shifts (XPS)", "surface": "amorphous HfO₂ with 6.7 OH per nm²", "species": "What this step leaves on the surface.", "step": "Co-reactant's ligand exchange, on amorphous HfO₂ with 6.7 OH per nm²: first Hf(NMe₂)₄ binds at O–H and loses NMe₂ as HNMe₂; and in this step H₂O replaces the grafted group's NMe₂ with OH, releasing HNMe₂", "equation": "O–Hf(NMe₂)₃* + H₂O → O–Hf(NMe₂)₂(OH)* + HNMe₂", "notation": "A star marks what is bound to the surface. The atoms before a grafted atom count the surface's hydrogens that its ligands have taken, and it may be bonded to more. NMe₂ is dimethylamido.", "molecules": ["Hf(NMe₂)₄, tetrakis(dimethylamido)hafnium (TDMAH)", "H₂O, water", "HNMe₂, dimethylamine"], "structure_from": "r²SCAN+rVV10 in our DFT code relaxed it, after a search with a learned potential. In that functional the step's energy is -0.87 eV, where a negative one is downhill. That doesn't show that the step occurs, and the product may have lower forms.", "series": ["Core levels after a step on several surfaces: first Hf(NMe₂)₄ binds at X–H and loses NMe₂ as HNMe₂; and in this step H₂O replaces the grafted group's NMe₂ with OH, releasing HNMe₂, changing the surface", "Core levels after a step on amorphous HfO₂ with 6.7 OH per nm²: first M(NMe₂)₄ binds at O–H and loses NMe₂ as HNMe₂; and in this step H₂O replaces the grafted group's NMe₂ with OH, releasing HNMe₂, changing the central atom M", "Core levels after a step on amorphous HfO₂ with 6.7 OH per nm²: first HfL₄ binds at O–H and loses L as HL; and in this step H₂O replaces the grafted group's L with OH, releasing HL, changing the ligand L", "Core levels after a step on amorphous HfO₂ with 6.7 OH per nm²: first a precursor of Hf binds at O–H and loses NMe₂ as HNMe₂; and in this step H₂O replaces the grafted group's NMe₂ with OH, releasing HNMe₂, changing the rest of the precursor"], "slab": "The slab was cut from a glass that the learned potential PET-MAD-S 1.6 quenched from the melt, and that r²SCAN+rVV10 relaxed to zero stress. Its lower part is held, and carries three split water molecules. That potential placed the water, and annealed the slab, and r²SCAN+rVV10 then chose among several forms. Here its cell has 64 O, 29 Hf, 26 H, 4 C and 2 N in all, on 1.19 nm², which makes 0.84 of the added species per nm². This is one patch of 1.2 nm² of one glass, whose sites differ from each other and from other patches'.", "definition": "A binding energy is the energy that takes one electron out of that atom's core shell, with the other electrons relaxed and the nuclei held, as in the main line of an X-ray photoelectron spectrum (XPS). It counts from the clean face's vacuum level, with the substrate's own lines held where they are on the clean face, as spectra are aligned in practice. A measured spectrum counts from the sample's Fermi level, and so lies several eV lower, so it's the distances between the lines here, the substrate's included, that compare with one. A shift is this line less the other, so that a positive one is a higher binding energy. Its initial-state part is the change in the depth of the shell's Kohn–Sham level without a hole, and its final-state part is the rest, which is negative where the hole is better screened. Satellites, multiplets and vibrations are left out.", "method": "Plane-wave PAW DFT in VASP 6.6.1, in r²SCAN, HSE06 and PBEsol, all on that one structure, with a cutoff of 450 eV, real-space projectors, Gaussian smearing of 0.05 eV, the Γ point, and the Coulomb kernel cut off across the vacuum. The PAW files are O, Hf_sv_GW, H, C and N_GW. Each energy is the difference of two self-consistent total energies, with and without the hole (ΔSCF). The hole is spherical and has no spin, and the rest of the core is frozen. The runs have no spin. The electron leaves the slab. Our own classical correction turns the thin slab, with a hole in every cell, into a thick solid with one hole. It treats the hole as a charge in a layered dielectric (after Komsa and Pasquarello, Phys. Rev. Lett. 110, 095505, 2013), whose permittivity is the slab's own answer to a field in r²SCAN. With a hole the bands' fillings are held, with few or no empty bands, so VASP's warnings of too few bands and of their order are expected. The energy is minimised until a step gains under 3 meV, or for at most 16 steps (twice, if those still gain over 30), in PBEsol from the ground state's orbitals, and then in each other functional from the last one's. That aims at the state which grows out of the ground state, though where the hole pulls an empty level down, electrons can drift into it. Charges are Bader's, from critic2, and count the hole's own. They're only a rough guide to a shift, since a hole makes its atom's basin swell, and the border between two atoms of one element moves easily. So a species' gain of Bader electrons overstates what the hole draws from the slab, most of all where its atom is bonded to the surface. A bond here is a distance within about 0.4 Å of the sum of two covalent radii.", "scale": "The calculation gives only differences, so each functional is made to match one measured line of each element, which no shift depends on: Hf 4f7/2 at 14.2 eV from the Fermi level in hafnium (as given by the X-Ray Data Booklet), with HSE06 made to match r²SCAN on HfCl4 gas instead; N 1s at 405.52 eV in NH3 gas (as given by Jana and Herbert, 2023); O 1s at 539.9 eV in H2O gas (as given by Ozaki et al., 2016); C 1s at 290.84 eV in CH4 gas (as given by Wang and Chong, 2025). ", "known_errors": "Our lab check was on OH, water and small molecules on oxides, half of them on TiO₂. r²SCAN missed 14 measured shifts between two lines of one element in one sample by 0.30 eV on average, or 11% of their mean size (HSE06 by 0.31 eV and PBEsol by 0.29 eV), and by 1.1 at most, and had the right sign in 14 of the 14 of 0.2 eV or more. It missed 4 distances between lines of unlike elements by 0.34 eV on average, or 0.16% (HSE06 by 0.26 eV and PBEsol by 0.53 eV), and by 0.5 at most. That met our own marks. It had no case like this one, with such a species on this sort of substrate, so these values' errors may be larger. A transition metal's own line in a compound is less sure: r²SCAN missed 6 measured shifts of Ti, Cr, Fe and Co between gases by 0.45 eV on average, or 18% (HSE06 by 0.30 eV). The scale of Hf is set in a metallic crystal, and carries over to other materials less well. On such scales r²SCAN's binding energies of gases were off from measurements by -0.1 to +0.1 eV for Sn, -1.2 to -0.3 eV for Ti, -1.1 to -0.3 eV for Cr, +0.3 to +0.4 eV for Fe and +0.2 to +0.9 eV for Co (at most 0.3%), and no other element was tested. A distance between such a line and another element's has that error too, and shifts between like compounds should be surer. On the molecules by which we chose the PAW files, r²SCAN's shifts differed on average from those of all-electron PySCF, whose whole core relaxes, by 0.04 eV for Hf (2%; 3 molecules; 0.25 eV in the final-state part alone), 0.04 eV for N (1%; 8 molecules; 0.02 eV in the final-state part alone), 0.03 eV for O (2%; 8 molecules; 0.05 eV in the final-state part alone) and 0.05 eV for C (1%; 10 molecules; 0.03 eV in the final-state part alone). In tests on a few insulators and semiconductors, a line moved by 0.03 eV on average and 0.16 at most with the holes twice as far apart, at the same coverage (21 holes, in PBEsol); by 0.03 eV on average and 0.10 at most with a thicker slab (9 holes, in PBEsol); by 0.01 eV on average and 0.08 at most with a finer k-mesh (15 holes, in PBEsol); by 0.03 eV on average and 0.13 at most with a cutoff of 600 eV and exact projectors (9 holes, in r²SCAN). Between our thin slabs of one compound, the distance of the substrate's own lines from each other varies by up to about 0.4 eV (0.7 in SrTiO₃). No shift of a surface species from a free molecule was checked against measurements, and such a one also has the error of the face's vacuum level. The lines are for this coverage, and include the field of the species in the other cells. In three PBEsol tests outside metals, a quarter of the coverage moved a line by 0.14 to 0.37 eV, or 14 to 27% of the species' change to the vacuum level. A line also depends on its structure: bonds 0.02 Å shorter moved one molecule's Hf 4f by 0.22 eV.", "substrate": {"about": "Its own lines are of a hole on one atom near the clean slab's middle, which is only 6 Å under its outermost atoms, moved by their initial-state shifts to the mean of that element's atoms there.", "binding_energy_eV": {"Hf 4f7/2": {"r²SCAN": 20.53, "HSE06": 20.5, "PBEsol": 20.19}, "O 1s": {"r²SCAN": 534.35, "HSE06": 534.35, "PBEsol": 534.51}}, "standard_deviation_of_those_atoms'_levels_in_r²SCAN_eV": {"Hf": 0.2, "O": 0.3}, "electronic_permittivity_in_the_slab's_middle_in_r²SCAN": 4.4, "change_of_the_vacuum_level_from_the_clean_face's_in_r²SCAN_eV": -0.1}, "lines": [{"line": "Hf 4f7/2", "atom": "Hf1", "which_is": "Hf in C4H13HfN2O, bonded to 2 N and O, and to 2 O of the surface", "atoms_like_it_with_itself": 1, "bond_lengths_ang": {"N": [2.04, 2.23], "O": [2.1], "surface O": [1.89, 2.18]}, "height_over_the_clean_face's_outermost_heavy_atom_ang": 0.0, "binding_energy_eV": {"r²SCAN": 20.3, "HSE06": 20.3, "PBEsol": 19.98}, "shifts": [{"from": "the substrate's own line", "eV": {"r²SCAN": -0.23, "HSE06": -0.2, "PBEsol": -0.2}, "initial-state_part_in_r²SCAN_eV": -0.46, "final-state_part_in_r²SCAN_eV": 0.23}, {"from": "free Hf(NMe2)4's Hf bonded to 4 N", "eV": {"r²SCAN": 0.1, "HSE06": 0.11, "PBEsol": 0.07}, "initial-state_part_in_r²SCAN_eV": 0.75, "final-state_part_in_r²SCAN_eV": -0.65}], "in_r²SCAN": {"bader_charge_without_and_with_the_hole_e": [2.48, 2.56], "species'_gain_of_bader_electrons_with_the_hole": 0.39, "correction_for_the_hole's_images_already_included_eV": 2.98}}, {"line": "N 1s", "atom": "N2", "which_is": "N in C4H13HfN2O, bonded to 2 C and Hf, and to Hf of the surface", "atoms_like_it_with_itself": 1, "bond_lengths_ang": {"C": [1.47, 1.47], "Hf": [2.23], "surface Hf": [2.3]}, "height_over_the_clean_face's_outermost_heavy_atom_ang": -0.8, "binding_energy_eV": {"r²SCAN": 402.52, "HSE06": 402.62, "PBEsol": 402.66}, "shifts": [{"from": "free Hf(NMe2)4's N bonded to 2 C and Hf", "eV": {"r²SCAN": -0.44, "HSE06": -0.38, "PBEsol": -0.47}, "initial-state_part_in_r²SCAN_eV": 0.48, "final-state_part_in_r²SCAN_eV": -0.92}], "in_r²SCAN": {"bader_charge_without_and_with_the_hole_e": [-1.31, -1.22], "species'_gain_of_bader_electrons_with_the_hole": 0.21, "correction_for_the_hole's_images_already_included_eV": 2.85}}, {"line": "O 1s", "atom": "O3", "which_is": "O in C4H13HfN2O, bonded to H and Hf", "atoms_like_it_with_itself": 1, "bond_lengths_ang": {"H": [0.96], "Hf": [2.1]}, "hydrogen_bonds": ["accepted from O, 1.87 Å from the H", "accepted from O, 1.79 Å from the H"], "height_over_the_clean_face's_outermost_heavy_atom_ang": 0.0, "binding_energy_eV": {"r²SCAN": 536.04, "HSE06": 536.03, "PBEsol": 536.09}, "shifts": [{"from": "the substrate's own line", "eV": {"r²SCAN": 1.69, "HSE06": 1.68, "PBEsol": 1.58}, "initial-state_part_in_r²SCAN_eV": 0.51, "final-state_part_in_r²SCAN_eV": 1.18}, {"from": "free H2O's O bonded to 2 H", "eV": {"r²SCAN": -3.86, "HSE06": -3.87, "PBEsol": -3.81}, "initial-state_part_in_r²SCAN_eV": -0.75, "final-state_part_in_r²SCAN_eV": -3.11}], "in_r²SCAN": {"bader_charge_without_and_with_the_hole_e": [-1.31, -0.88], "species'_gain_of_bader_electrons_with_the_hole": 0.19, "correction_for_the_hole's_images_already_included_eV": 2.94}}, {"line": "C 1s", "atom": "C4", "which_is": "C in C4H13HfN2O, bonded to 3 H and N", "atoms_like_it_with_itself": 4, "bond_lengths_ang": {"H": [1.09, 1.1, 1.1], "N": [1.47]}, "height_over_the_clean_face's_outermost_heavy_atom_ang": -0.3, "binding_energy_eV": {"r²SCAN": 290.0, "HSE06": 290.05, "PBEsol": 289.92}, "shifts": [{"from": "free Hf(NMe2)4's C bonded to 3 H and N (the mean of 8 such atoms, at 290.92 eV in r²SCAN, which lie from 290.85 to 290.98)", "eV": {"r²SCAN": -0.91, "HSE06": -0.89, "PBEsol": -0.97}, "initial-state_part_in_r²SCAN_eV": 0.12, "final-state_part_in_r²SCAN_eV": -1.03}], "in_r²SCAN": {"bader_charge_without_and_with_the_hole_e": [0.27, -0.78], "species'_gain_of_bader_electrons_with_the_hole": 0.12, "range_of_the_like_atoms'_initial-state_shifts_from_this_one_eV": [-0.02, 0.13], "correction_for_the_hole's_images_already_included_eV": 2.89}}, {"line": "N 1s", "atom": "N5", "which_is": "N in C4H13HfN2O, bonded to 2 C and Hf", "atoms_like_it_with_itself": 1, "bond_lengths_ang": {"C": [1.45, 1.45], "Hf": [2.04]}, "height_over_the_clean_face's_outermost_heavy_atom_ang": 1.9, "binding_energy_eV": {"r²SCAN": 402.38, "HSE06": 402.45, "PBEsol": 402.56}, "shifts": [{"from": "free Hf(NMe2)4's N bonded to 2 C and Hf", "eV": {"r²SCAN": -0.58, "HSE06": -0.55, "PBEsol": -0.57}, "initial-state_part_in_r²SCAN_eV": 0.16, "final-state_part_in_r²SCAN_eV": -0.74}], "in_r²SCAN": {"bader_charge_without_and_with_the_hole_e": [-1.31, -1.2], "species'_gain_of_bader_electrons_with_the_hole": 0.19, "correction_for_the_hole's_images_already_included_eV": 3.19}}, {"line": "O 1s", "atom": "O6", "which_is": "surface O bonded to H and Hf, and to Hf of the species", "atoms_like_it_with_itself": 1, "bond_lengths_ang": {"H": [0.97], "Hf": [2.27], "species Hf": [2.18]}, "hydrogen_bonds": ["accepted from O, 1.83 Å from the H"], "height_over_the_clean_face's_outermost_heavy_atom_ang": -2.1, "binding_energy_eV": {"r²SCAN": 536.21, "HSE06": 536.21, "PBEsol": 536.19}, "shifts": [{"from": "the substrate's own line", "eV": {"r²SCAN": 1.86, "HSE06": 1.86, "PBEsol": 1.68}, "initial-state_part_in_r²SCAN_eV": 0.96, "final-state_part_in_r²SCAN_eV": 0.9}], "in_r²SCAN": {"bader_charge_without_and_with_the_hole_e": [-1.31, -0.87], "correction_for_the_hole's_images_already_included_eV": 2.71}}, {"line": "Hf 4f7/2", "atom": "Hf7", "which_is": "surface Hf bonded to 6 O, and to N of the species", "atoms_like_it_with_itself": 1, "bond_lengths_ang": {"O": [2.06, 2.08, 2.14, 2.19, 2.24, 2.27], "species N": [2.3]}, "height_over_the_clean_face's_outermost_heavy_atom_ang": -3.0, "binding_energy_eV": {"r²SCAN": 20.99, "HSE06": 21.0, "PBEsol": 20.61}, "shifts": [{"from": "the substrate's own line", "eV": {"r²SCAN": 0.46, "HSE06": 0.5, "PBEsol": 0.42}, "initial-state_part_in_r²SCAN_eV": 0.45, "final-state_part_in_r²SCAN_eV": 0.01}], "in_r²SCAN": {"bader_charge_without_and_with_the_hole_e": [2.66, 2.79], "correction_for_the_hole's_images_already_included_eV": 2.6}}, {"line": "O 1s", "atom": "O8", "which_is": "surface O bonded to Hf, and to Hf of the species", "atoms_like_it_with_itself": 1, "bond_lengths_ang": {"Hf": [2.04], "species Hf": [1.89]}, "height_over_the_clean_face's_outermost_heavy_atom_ang": 0.0, "binding_energy_eV": {"r²SCAN": 534.45, "HSE06": 534.44, "PBEsol": 534.59}, "shifts": [{"from": "the substrate's own line", "eV": {"r²SCAN": 0.1, "HSE06": 0.09, "PBEsol": 0.08}, "initial-state_part_in_r²SCAN_eV": -0.11, "final-state_part_in_r²SCAN_eV": 0.21}], "in_r²SCAN": {"bader_charge_without_and_with_the_hole_e": [-1.22, -0.72], "correction_for_the_hole's_images_already_included_eV": 2.89}}], "agreement_of_the_functionals": {"shifts_whose_sign_they_agree_on": 8, "shifts_whose_sign_they_disagree_on": 0, "other_shifts_within_0.1_eV_of_zero_in_one_or_more": 2, "their_mean_span": "0.07 eV, or 7% of the shifts' mean size"}, "clean_face's_top_atoms'_binding_energies_in_r²SCAN_eV": ["O bonded to H and 2 Hf, 2.6 Å deep: 535.39", "O bonded to H and 2 Hf, 1.3 Å deep: 536.52", "Hf bonded to 6 O, 3.3 Å deep: 20.79", "O bonded to H and Hf, 1.5 Å deep: 535.20", "Hf bonded to 7 O, 3.3 Å deep: 20.74", "O bonded to 3 Hf, 3.4 Å deep: 534.43", "O bonded to 4 Hf, 3.5 Å deep: 533.94", "O bonded to 4 Hf, 3.2 Å deep: 534.44"], "structure": {"about": "In Å, with z along the outward normal. The atoms with lines are numbered, and the rest of the species and the slab's nearest atoms follow.", "cell_ang": [[11.045, 0.0, 0.0], [-0.301, 10.819, 0.0], [0.0, 0.0, 27.0]], "atoms": ["Hf1 0.00 0.00 0.00", "N2 2.07 -0.39 -0.74", "O3 -1.62 1.33 0.03", "C4 2.65 -1.64 -0.24", "N5 0.57 0.48 1.89", "O6 0.15 0.78 -2.03", "Hf7 1.76 -0.48 -3.01", "O8 -0.68 -1.76 0.05", "C 0.87 1.85 2.25", "C 0.75 -0.42 3.01", "H 1.91 1.97 2.61", "H 0.76 2.52 1.39", "H 0.21 2.22 3.04", "H 0.48 -1.44 2.72", "H 0.11 -0.14 3.86", "H 1.79 -0.43 3.37", "C 2.92 0.73 -0.32", "H 2.07 -2.50 -0.60", "H 2.67 -1.67 0.86", "H 3.69 -1.75 -0.59", "H 2.49 1.68 -0.64", "H 3.01 0.76 0.77", "H 3.93 0.65 -0.74", "H -1.89 1.58 0.91", "H -0.66 0.89 -2.55", "H -2.59 -0.01 -0.65", "H 0.35 2.57 -1.66", "H -2.30 2.70 -1.05", "Hf -1.52 -2.56 -1.63", "O 3.81 -0.35 -2.92", "O 1.08 -0.31 -4.98", "O 0.20 -1.87 -2.57", "O 2.29 1.57 -3.57", "O 2.59 -2.47 -3.64", "H 0.11 -2.29 -3.50", "H -0.17 -4.25 0.02", "O -2.73 -0.71 -1.32", "O -0.63 -4.39 -0.81", "O 0.59 3.52 -1.73", "O -2.43 3.37 -1.75", "Hf 4.50 1.42 -3.72", "O 6.37 1.41 -2.62", "O 6.11 -2.13 -2.65", "O 3.97 3.35 -3.07", "Hf 4.55 -2.04 -3.90", "Hf 1.72 1.50 -5.69", "Hf 1.95 3.79 -3.31", "O -3.37 -3.56 -1.18"]}, "run_times": ["the ground state of a slab in VASP, in PBEsol and then r²SCAN and then HSE06, with its answer to a field (125 atoms): 2,961 s on 16 vCPUs (AMD EPYC).", "a core hole of a slab in VASP, in PBEsol and then r²SCAN and then HSE06, 8 runs (125 atoms): 1,438 to 2,254 s each on 16 vCPUs (AMD EPYC, Intel Xeon)."]}